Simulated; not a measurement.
{"formula": "NaBS2O8", "space_group": "P2/c", "property": "point defect", "of": {"defect": "Na vacancy"}, "method": {"name": "HSE06 supercell at one k-point, with the atoms held where r²SCAN left them after a search in PBEsol, and corrected for its size", "program": "VASP 6.6.1, with our DFT code for the band gap and the permittivities, and pydefect 0.10.1 for the correction", "known_error": "This sort of defect wasn't checked systematically, but donors' levels deeper than 0.1 eV were 0.3 eV from measured ones on average, and anion vacancies' 0.5 eV; it binds localised holes less deeply than our study in r²SCAN, by up to 2 eV in the widest gaps."}, "notes": ["Charges from +1 to −1 were calculated, in a supercell of 96 atoms whose images lie 11.0 Å apart. There, at one mean-value k-point, away from Γ, VASP relaxed seven defect structures with PBEsol, and then, with r²SCAN, the best at each charge that the defect held. A relaxation stops, often at its first step in the second functional, once it is predicted to gain under 4 meV more in the first or 8 meV in the second, and that gain is counted. One that runs out of steps may have up to 50 meV left. The size correction (after Kumagai and Oba) uses a static permittivity of 3.4 to 5.9 by axis.", "The remaining notes are on the crystal's structure and ground state.", "The gap in r²SCAN is typically 20 to 30% too narrow, by our tests."], "caution": "Some of these results are doubtful; see the notes after them.", "values": {"host_band_gap_eV": 8.24, "stable_charges": [0, -1], "further_charges_may_be_stable": true, "transition_levels": [{"charges": "0/-1", "above_valence_band_eV": 0.83, "below_conduction_band_eV": 7.42}]}, "structure": {"cell": {"a": 5.513, "b": 7.535, "c": 7.77, "beta": 108.78}, "sites": [["Na", "2e", 0, 0.066, 0.25], ["B", "2f", 0.5, 0.5457, 0.25], ["S", "4g", 0.3685, 0.2746, 0.0051], ["O", "4g", 0.1628, 0.1535, 0.9927], ["O", "4g", 0.3224, 0.4422, 0.1038], ["O", "4g", 0.3257, 0.3406, 0.8111], ["O", "4g", 0.3747, 0.2121, 0.4131]], "relaxed_in": "r²SCAN", "starting_structure": "a calculated one from the Materials Project"}, "ground_state": {"method": "r²SCAN", "program": "our DFT code", "energy_above_hull_meV_per_atom": 0, "magnetic_order": "none"}, "notes_on_the_results": {"notes": ["VASP then ran HSE06 on two of the defect's structures and on the perfect cell, with the atoms held. Those are the states that were stable in r²SCAN or might become so, and the hybrid hasn't tested any other charge. The valence-band top is the perfect cell's highest level, moved by r²SCAN's step from its k-point to the true top, and the gap of 8.2 eV is HSE06's by our DFT code.", "As the Fermi level rises through the gap, the defect's charge goes from 0 to −1. (0/−1) lies 0.83 eV above the valence-band top and 7.42 eV below the conduction-band bottom. No positive state was found to be stable in the gap (but no starting structure put a second hole into the first one's distortion).", "Counting from the valence-band top, the study from r²SCAN's energies, in the same gap, has (0/−1) at 2.22 eV. That study's energy at a charge of 0 isn't plain r²SCAN's, whose self-interaction tends to spread a carrier. The trapped hole's energy is taken from its orbital, as calculated in the same structure without that carrier.", "At a charge of −1, its 6 nearest O (at first 2.32 to 2.53 Å away) move about 0.05 Å outwards. At a charge of 0, with one unpaired electron and 91% of the atoms' spin on two O, its 6 nearest O (at first 2.32 to 2.53 Å away) move about 0.05 Å outwards.", "With self-interaction taken out, the study in r²SCAN traps a hole 2.22 eV from the valence-band top, at a charge of 0. Methods can differ by half an eV or more on such a carrier, even on one structure.", "HSE06 often makes so wide a gap too narrow, by a few tenths of an eV or, in the widest, by over 2 eV, so levels may lie further from one edge or both than is given, and one just inside the true gap may be missed."]}, "run_times": {"this_property": ["Our DFT code, r²SCAN single point (24 atoms, 36 k-points): 21 s on 4 vCPUs (Intel Xeon).", "Our DFT code, HSE06 single point (24 atoms, 20 k-points): 26 s on 16 vCPUs (AMD EPYC).", "Our DFT code, r²SCAN single point with band energies (24 atoms, 72 k-points, bands at 4 k-points): 4 s on 16 vCPUs (AMD EPYC).", "Our DFT code, r²SCAN DFPT Γ-point phonons, permittivity and Born charges with their ground state (24 atoms, 36 k-points, further k-points of its own for the field's response): 44 s on 16 vCPUs (AMD EPYC).", "pydefect, finite-size charge corrections, 18 runs: 2 to 4 s each on 4 vCPUs, summing to 48 s.", "Its runs, timed or not, include those on the perfect crystal, and the semilocal search for the defect's structures."]}}